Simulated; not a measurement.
{"formula": "Na3SbS4", "space_group": "P-42_1c", "property": "second-order optical susceptibility", "method": {"name": "r²SCAN perturbation theory to third order, for the electrons at low frequency with the ions held", "program": "The DFT code, with our own scripts for the figures over directions", "known_error": "In our tests on 17 crystals with gaps over 1.5 eV in r²SCAN, a main entry was typically 15% from the one measured with infrared light and at worst 3 times it, in NaNO₂, and small entries were far rougher."}, "notes": ["The response has local fields but no excitons, and keeps r²SCAN's own gap, which is about 2.4 eV on its k-mesh, though a mesh can miss the band edges.", "d is half of χ⁽²⁾, in Voigt's notation with x, y and z along a, b and c. Symmetry, and Kleinman's at low frequency, gives the entries that aren't listed, and all change sign in the inverted crystal.", "A powder's d is Kurtz and Perry's root mean square over orientations, which ignores phase matching. The largest d is a size, without its sign.", "A direction in square brackets is a lattice vector's.", "The values leave out spin–orbit coupling.", "The remaining notes are on the crystal's structure and ground state.", "The gap in r²SCAN is typically 20 to 30% too narrow, by our tests."], "structure": {"cell": {"a": 7.133, "c": 7.34}, "sites": [["Na", "2a", 0, 0, 0], ["Na", "4d", 0, 0.5, 0.0783], ["Sb", "2b", 0, 0, 0.5], ["S", "8e", 0.1702, 0.2104, 0.3191]], "relaxed_in": "r²SCAN", "starting_structure": "a measured one from the Crystallography Open Database"}, "values": {"powder_d_pm_per_V": 11.9, "largest_d_with_pump_and_harmonic_polarised_alike_pm_per_V": 16.3, "light_polarised_for_that_d": "along [111]", "d_pm_per_V": {"d14": -14.1}, "refractive_indices_for_light_polarised": {"across c": 2.073, "along c": 2.057}, "miller_ratio_pm_per_V": 0.339}, "ground_state": {"method": "r²SCAN", "program": "dft", "energy_above_hull_meV_per_atom": 0, "magnetic_order": "none"}, "notes_on_the_results": {"notes": ["Miller's ratio is the powder's d over the cube of the mean linear susceptibility. The run bounds its own numerical error at 0.02 pm/V in an entry of d."]}, "run_times": {"this_property": ["r²SCAN DFPT Raman tensors and χ⁽²⁾ with their ground state (16 atoms, 48 k-points, further k-points of its own for the field's response): 89 s on 16 vCPUs (Intel Xeon)."]}}